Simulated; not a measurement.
{"formula": "Cs3PrTm2Se6", "space_group": "C2/m", "property": "band gap", "method": {"name": "HSE06, without phonons or spin–orbit coupling", "program": "our DFT code", "known_error": "In our tests on six semiconductors with 4f electrons in the core, HSE06's gap was narrower than the measured one, mostly an edge of absorption, by 0.35 eV on average and by up to 0.6."}, "notes": ["HSE06's band edges were sought on its k-mesh, at points where the ground state's bands lie at or near their edges, and where its own levels pointed to a narrower gap. So a place that symmetry doesn't fix is usually taken from those bands, and is only rough.", "Real 4f levels can lie within the gap, and absorb light below it.", "Coordinates of k are in the reciprocal axes of the conventional cell.", "The remaining notes are on the crystal's structure and ground state.", "Pr and Tm are calculated as trivalent, with their 4f electrons held in the core, so those moments and levels are left out. Their PAW files are pslibrary's, regenerated with an added f projector that was set by agreement with VASP.", "Tm's empty 4f level may really lie below the conduction band, and narrow the gap."], "values": {"band_gap_eV": 2.57, "gap_type": "indirect", "valence_top_at": "Γ", "conduction_bottom_at": "zone-boundary point k = (0, 1, 0)", "least_direct_gap_eV": 3.01, "least_direct_gap_at": "near k = (0.48, 0.35, −0.49)"}, "structure": {"cell": {"a": 7.323, "b": 12.684, "c": 8.669, "beta": 106.37}, "sites": [["Cs", "2a", 0, 0, 0], ["Cs", "4g", 0, 0.3369, 0], ["Pr", "2d", 0, 0.5, 0.5], ["Tm", "4h", 0, 0.1669, 0.5], ["Se", "4i", 0.2149, 0, 0.6861], ["Se", "8j", 0.2362, 0.3264, 0.6877]], "relaxed_in": "r²SCAN+rVV10", "starting_structure": "a calculated one from the Alexandria database"}, "ground_state": {"method": "r²SCAN+rVV10", "program": "our DFT code", "energy_above_hull_meV_per_atom": 8, "band_gap_eV": 2.09, "magnetic_order_without_4f_moments": "none"}, "run_times": {"this_property": ["Our DFT code, HSE06 single point with band energies (12 atoms, 30 k-points, bands at 5 k-points): 5.1 min on 16 vCPUs (Intel Xeon)."]}}